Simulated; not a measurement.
{"formula": "ZrBr4", "space_group": "P2/c", "property": "refractive index and optical absorption", "method": {"name": "r²SCAN+rVV10 by independent particles, moved to HSE06's gap, without excitons, local fields, phonons or spin–orbit coupling", "program": "dft", "known_error": "In our tests on 54 crystals with direct gaps over 1.2 eV, it missed the refractive index measured below the gap by 3% on average, while Abbe numbers were about a quarter too high, and absorption near the edge was often only half the measured."}, "notes": ["Local fields would lower the index and the absorption most for light polarised perpendicular to its chains.", "The onsets share the error of HSE06's gap. In our tests on 150 semiconductors to which it gave 1 to 4 eV, HSE06 missed the measured gap by 0.3 eV on average, and was up to about 1 eV too narrow in ionic ones.", "Coordinates of k are in the reciprocal axes of the conventional cell.", "The remaining notes are on the crystal's structure and ground state.", "The gap of a halide in r²SCAN+rVV10 is typically 25 to 35% too narrow, by our tests."], "caution": "Some of these results are doubtful; see the notes after them.", "structure": {"cell": {"a": 6.675, "b": 7.765, "c": 6.548, "beta": 108.82}, "sites": [["Zr", "2e", 0, 0.1627, 0.25], ["Br", "4g", 0.2343, 0.1122, 0.9957], ["Br", "4g", 0.2573, 0.3677, 0.4855]], "relaxed_in": "r²SCAN+rVV10", "starting_structure": "a calculated one from the Open Quantum Materials Database"}, "values": {"refractive_index_at_long_wavelengths": 2.07, "electronic_permittivity": 4.27, "refractive_index_at_589_nm": 2.16, "refractive_index_at_589_nm_by_polarisation": {"at 35° from a": 2.11, "along b": 2.14, "at 54° from c": 2.23}, "birefringence_at_long_wavelengths": 0.098, "birefringence_at_589_nm": 0.122, "abbe_number": 15, "onset_of_direct_absorption_at_1_per_μm_eV": 3.91, "onset_above_band_gap_eV": 0.13, "onset_of_direct_absorption_at_10_per_μm_eV": 4.05, "direct_absorption_at_589_nm_per_μm": 0, "efficiency_of_an_ideal_solar_cell_0.5_μm_thick_by_direct_absorption_percent": 0.1}, "ground_state": {"method": "r²SCAN+rVV10", "program": "dft", "energy_above_hull_meV_per_atom": 0, "magnetic_order": "none"}, "notes_on_the_results": {"notes": ["Every transition is moved up by 0.72 eV, which makes the least direct gap 3.83 eV, as in HSE06. The band gap in HSE06 is 3.78 eV, and without phonons nothing is absorbed between the two.", "The transition across r²SCAN+rVV10's least direct gap, at a point near k = (0.37, 0, −0.45), is weak: its Kane energy 2|p|²/m is 0.08 eV, as a mean over polarisations. The first transition at that point whose mean Kane energy is 1 eV or more lies 0.88 eV higher.", "Some polarisation reaches 1 per μm at 3.86 eV, and at 3.95 eV all of them do, a spread of 0.09 eV. The first polarisation lies nearly perpendicular to the bc plane and the last along b, 90° apart.", "Up to 11 eV, the mean ε₂, smoothed by 0.1 eV, has peaks of 6.8 at 4.5 eV, 4.6 at 7.6 eV, 2.5 at 8.8 eV and 3.5 at 10.2 eV.", "Spin–orbit coupling, which is left out, narrows the band gap by 0.06 eV, and may move the onsets by as much."]}, "run_times": {"this_property": ["HSE06 single point with band energies (10 atoms, 20 k-points, bands at 10 k-points): 13 s on 16 vCPUs (AMD EPYC).", "r²SCAN+rVV10 single point with independent-particle optics (10 atoms, 60 k-points, 106 bands, k·p interpolation between the k-points): 46 s on 4 vCPUs (AMD EPYC).", "r²SCAN+rVV10 single point with independent-particle optics (10 atoms, 60 k-points, 1 k-point for the optics, 34 empty bands): 16 s on 4 vCPUs (AMD EPYC).", "Together these used 7.6 vCPU-minutes."]}}